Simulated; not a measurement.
{"material": "amorphous SiO₂/largely crystalline HfO₂ with an oxide layer of 50% Dy and 50% Ge", "family": "dipole layers between amorphous silica and largely crystalline hafnia", "design": {"dopant": "Ge", "codopant": "Dy", "share": 50}, "added_cations_1e14_per_cm2": {"Dy": 3.63, "Ge": 3.63}, "method": "Learned potentials made this structure. NEP89 quenched the two films, and PET-MAD relaxed them, and then, with every mass set to 25 u, melted the middle of the stack at 5000 K, held it at 3200 K for 4.5 ps, cooled it to 1400 K in 9 ps and then to 100 K, and relaxed it. r²SCAN in our DFT code at 500 eV (PAW, Γ point, dipole correction) then relaxed it for up to 12 steps, towards 0.12 eV/Å. Atoms tagged 0 stayed where the potentials put them, and those tagged 2 moved as one body. The undoped stacks' and crystalline oxides' values were calculated beforehand in our DFT code, with the same PAW files. A threshold shift is the vacuum step of a blank, which is the same stack with a layer of HfO₂, less this stack's. The learned potential is poor for open 4f shells, so it melted Y in place of Dy, and only the DFT relaxation tells the two apart. There Dy is trivalent, with its 4f electrons held in the core, so their levels are left out of the gap.", "check_against_measurements": "This method missed its check: for six elements, differences between mean shifts were 0.32 V off, where 0.25 was allowed and predicting no change gives 0.44. That supports a large change's direction, and not its size. The other quantities are unchecked. Measured with Dy alone, in other stacks: about −0.25 V from a 1 nm cap, of which an unknown share reached the interface (Van Elshocht et al., Journal of Vacuum Science and Technology B 27, 209, 2009). No measured shift was compared for Ge.", "limits": "There is no silicon channel, gate metal or fixed charge, and the layer was put at the interface by hand. The potentials have no explicit long-range electrostatics. PET-MAD's energies favour large dipoles more than r²SCAN's do, so it probably exaggerates differences between layers. The slab's free faces can set its gap. The melt's height is fixed by an assumed volume for each oxide, which the added thickness mostly repeats.", "note": "This is one small glass. Its step scatters from glass to glass by 0.6 to 1.2 V, depending on the layer, so only the mean of many is a prediction. A state's shares are as our DFT code divides it among the atoms, and another division would give other shares.", "caution": "Some of these results are doubtful; see the notes after them.", "zero_of_the_shifts": "The blank only adds HfO₂ to HfO₂, which should shift nothing, yet its vacuum step lies 0.26 ± 0.05 V from that of the stack with no layer, for an unknown cause. So the zero of these shifts is unsure by about that much, and those from the blank were mostly more negative than the measured ones. This layer's mean shift is negative from the blank and positive from the stack with no layer, so the calculation doesn't show which way it moves a threshold.", "threshold_shift_of_all_cells_V": {"mean": -0.188, "standard_error": 0.068, "cells": 127, "mean_from_the_stack_with_no_layer": 0.074}, "r2SCAN": {"vacuum_step_hafnia_less_silica_eV": -1.026, "slab_gap_eV": 3.836, "highest_filled_state_shares": {"O": 0.95, "Si": 0.0, "Hf": 0.05, "Dy": 0.0, "Ge": 0.0}, "lowest_empty_state_shares": {"O": 0.62, "Si": 0.03, "Hf": 0.07, "Dy": 0.08, "Ge": 0.21}, "threshold_shift_V": -0.544, "largest_force_left_eV_per_angstrom": 0.113, "dopants": {"Dy": {"effective_coordination_number": 5.11, "oxygen_bond_angstrom": 2.262, "share_of_its_oxygens_on_Si": 0.39, "share_of_its_oxygens_on_Hf": 0.39}, "Ge": {"effective_coordination_number": 3.97, "oxygen_bond_angstrom": 1.749, "share_of_its_oxygens_on_Si": 0.29, "share_of_its_oxygens_on_Hf": 0.36}}, "Si_O_Si_bridges": 42, "oxygens_on_one_Si": 12, "O_O_bonds": 0}, "structure_from_the_learned_potentials": {"cell_angstrom": [10.5, 10.5, 29.0], "elements": "O Si Si O O Si Si O O Si O O O O O O Si Si O O O O O Si O O O O O Si O O Si Si Si O O O O O Si O Si O O Si O Si O O O O O O Si Si Si O Si O Si O O O O O Si Si Si O O O O O O O Hf O O Hf Hf O Hf O Hf O O Hf O O O Hf O O Hf O Hf O O Hf O O O O Hf O O O Hf Hf O O O Hf O Hf O Hf O O O Hf O Hf O Hf O O O Hf O O Hf O O Hf O Hf O O O Hf O O Dy Dy O Ge O O O Dy O O O O O O O O Ge O Ge Ge O Dy", "tags": "0111011010010010000011001111000001011000110100110100011000110100110110001221211212112121121222211112112222122112222121112112211212111221221121221111111111111111111111", "positions_angstrom": [[3.617, 1.126, 7.278], [9.975, 1.656, 11.831], [7.406, 0.449, 11.652], [7.724, 0.57, 10.066], [2.63, 7.328, 5.451], [6.841, 5.9, 11.571], [3.03, 2.513, 11.318], [6.095, 4.151, 5.688], [8.834, 0.823, 18.495], [1.507, 3.139, 6.074], [9.418, 0.23, 5.905], [2.071, 8.248, 9.922], [2.141, 4.634, 5.835], [0.182, 6.115, 5.897], [6.325, 2.839, 9.938], [10.441, 2.784, 5.742], [6.279, 2.517, 5.878], [1.749, 6.162, 6.227], [7.219, 9.412, 6.757], [8.988, 1.961, 7.828], [2.847, 1.872, 9.841], [8.774, 0.801, 12.519], [2.459, 2.173, 5.177], [8.832, 9.543, 6.858], [6.784, 8.372, 14.977], [4.719, 8.364, 11.137], [6.303, 6.586, 12.932], [1.238, 9.742, 11.814], [9.32, 8.074, 6.462], [2.61, 7.685, 8.547], [4.846, 8.746, 6.218], [6.202, 2.205, 7.477], [6.778, 5.261, 6.679], [1.603, 4.082, 16.277], [9.443, 6.507, 6.833], [10.143, 1.273, 10.245], [6.38, 1.632, 12.156], [1.699, 2.822, 7.669], [9.465, 6.393, 8.465], [7.808, 2.2, 5.427], [1.275, 8.201, 11.313], [5.845, 6.133, 10.352], [3.26, 8.761, 5.994], [0.239, 5.265, 10.427], [5.09, 1.649, 5.162], [9.194, 1.832, 6.203], [9.578, 3.217, 11.919], [1.904, 0.344, 12.772], [9.324, 9.931, 8.356], [8.326, 6.136, 10.986], [3.969, 6.852, 8.86], [2.619, 8.9, 7.472], [6.53, 4.688, 8.178], [10.267, 7.774, 10.809], [5.952, 3.006, 11.458], [3.077, 2.262, 8.305], [6.088, 8.315, 7.124], [6.265, 6.781, 6.634], [9.661, 6.44, 10.094], [0.697, 1.437, 12.853], [3.602, 1.123, 5.647], [4.394, 3.34, 11.639], [8.343, 5.433, 6.334], [1.749, 6.509, 7.835], [2.164, 5.339, 15.469], [7.021, 9.628, 12.439], [5.746, 3.326, 8.555], [9.042, 0.858, 9.091], [5.103, 7.5, 9.854], [5.972, 8.356, 8.757], [3.092, 10.142, 5.144], [4.138, 3.494, 8.405], [6.238, 8.0, 17.795], [0.251, 7.879, 21.832], [0.3, 9.631, 23.787], [10.0, 1.242, 15.808], [1.665, 9.629, 22.312], [0.881, 9.122, 15.621], [6.072, 0.253, 17.833], [6.914, 2.622, 22.331], [0.119, 7.586, 19.756], [5.503, 0.877, 21.842], [8.932, 2.348, 17.029], [4.728, 5.679, 18.759], [9.506, 4.373, 23.423], [9.671, 5.692, 19.503], [8.358, 9.626, 23.852], [0.842, 4.388, 19.573], [8.169, 4.641, 14.713], [8.025, 4.372, 22.044], [5.778, 5.889, 16.1], [6.914, 6.123, 22.33], [3.101, 9.627, 23.847], [8.36, 6.126, 23.852], [1.665, 2.628, 22.31], [6.575, 9.738, 20.125], [5.322, 7.343, 19.563], [1.79, 4.256, 17.87], [7.361, 1.683, 16.09], [6.917, 9.624, 22.326], [1.202, 9.658, 20.08], [3.768, 0.674, 19.699], [5.544, 2.622, 23.803], [5.499, 4.372, 21.844], [1.664, 6.129, 22.312], [2.78, 7.879, 22.028], [1.591, 6.157, 20.221], [8.029, 7.874, 22.039], [9.504, 7.875, 23.422], [8.042, 4.429, 19.701], [6.974, 6.076, 20.192], [5.5, 7.868, 21.844], [8.359, 2.622, 23.856], [9.506, 0.876, 23.421], [5.545, 6.121, 23.803], [5.168, 1.317, 16.317], [0.249, 4.378, 21.831], [5.646, 1.151, 19.655], [1.087, 0.645, 17.978], [10.379, 4.075, 16.113], [0.301, 2.628, 23.788], [5.461, 4.332, 17.523], [6.968, 2.692, 20.224], [4.247, 4.376, 23.424], [5.544, 9.625, 23.793], [2.781, 9.98, 18.646], [3.714, 8.316, 19.056], [2.783, 0.877, 22.026], [9.701, 3.105, 19.011], [4.248, 7.875, 23.424], [3.379, 0.275, 16.808], [5.618, 0.228, 14.727], [0.098, 1.047, 19.656], [2.778, 4.381, 22.028], [0.3, 6.126, 23.789], [7.693, 9.568, 18.394], [0.254, 0.882, 21.83], [4.249, 0.875, 23.423], [10.112, 6.868, 15.338], [1.394, 2.523, 20.204], [8.031, 0.875, 22.036], [1.501, 0.707, 15.896], [3.102, 2.628, 23.839], [3.102, 6.129, 23.844], [5.249, 8.702, 13.217], [6.147, 4.736, 14.316], [3.166, 1.157, 12.177], [0.378, 4.383, 11.902], [5.022, 2.532, 18.198], [0.23, 5.268, 13.395], [7.447, 4.105, 17.815], [2.041, 7.334, 14.673], [6.733, 4.287, 12.083], [8.702, 9.134, 16.597], [2.386, 10.382, 14.208], [1.896, 3.568, 11.721], [4.159, 7.889, 15.199], [2.055, 2.624, 15.749], [9.013, 8.654, 19.484], [1.932, 7.381, 12.532], [10.183, 8.237, 16.499], [5.147, 3.322, 15.698], [9.758, 5.197, 14.867], [5.686, 7.642, 16.104], [0.647, 7.72, 17.84], [7.763, 10.388, 14.752]]}, "structure_after_r2SCAN": {"cell_angstrom": [10.5, 10.5, 29.0], "elements": "O Si Si O O Si Si O O Si O O O O O O Si Si O O O O O Si O O O O O Si O O Si Si Si O O O O O Si O Si O O Si O Si O O O O O O Si Si Si O Si O Si O O O O O Si Si Si O O O O O O O Hf O O Hf Hf O Hf O Hf O O Hf O O O Hf O O Hf O Hf O O Hf O O O O Hf O O O Hf Hf O O O Hf O Hf O Hf O O O Hf O Hf O Hf O O O Hf O O Hf O O Hf O Hf O O O Hf O O Dy Dy O Ge O O O Dy O O O O O O O O Ge O Ge Ge O Dy", "tags": "0111011010010010000011001111000001011000110100110100011000110100110110001221211212112121121222211112112222122112222121112112211212111221221121221111111111111111111111", "positions_angstrom": [[3.617, 1.126, 7.278], [9.985, 1.601, 11.805], [7.434, 0.336, 11.655], [7.738, 0.515, 10.068], [2.63, 7.328, 5.451], [6.846, 5.798, 11.546], [3.06, 2.458, 11.314], [6.095, 4.151, 5.688], [8.762, 0.412, 18.4], [1.507, 3.139, 6.074], [9.418, 0.23, 5.905], [2.039, 8.231, 9.905], [2.141, 4.634, 5.835], [0.182, 6.115, 5.897], [6.317, 2.736, 9.895], [10.441, 2.784, 5.742], [6.279, 2.517, 5.878], [1.749, 6.162, 6.227], [7.219, 9.412, 6.757], [8.988, 1.961, 7.828], [2.874, 1.832, 9.831], [8.802, 0.728, 12.496], [2.459, 2.173, 5.177], [8.832, 9.543, 6.858], [6.764, 8.112, 14.941], [4.725, 8.31, 11.133], [6.256, 6.39, 12.924], [1.197, 9.7, 11.766], [9.32, 8.074, 6.462], [2.61, 7.685, 8.547], [4.846, 8.746, 6.218], [6.202, 2.205, 7.477], [6.778, 5.261, 6.679], [1.58, 3.72, 16.192], [9.443, 6.507, 6.833], [10.159, 1.239, 10.216], [6.399, 1.524, 12.144], [1.699, 2.822, 7.669], [9.465, 6.393, 8.465], [7.808, 2.2, 5.427], [1.236, 8.154, 11.289], [5.873, 6.102, 10.32], [3.26, 8.761, 5.994], [0.263, 5.256, 10.402], [5.09, 1.649, 5.162], [9.194, 1.832, 6.203], [9.602, 3.168, 11.862], [1.904, 0.274, 12.718], [9.324, 9.931, 8.356], [8.338, 6.065, 10.991], [3.969, 6.852, 8.86], [2.619, 8.9, 7.472], [6.53, 4.688, 8.178], [10.22, 7.757, 10.794], [5.986, 2.885, 11.419], [3.077, 2.262, 8.305], [6.088, 8.315, 7.124], [6.265, 6.781, 6.634], [9.654, 6.409, 10.089], [0.728, 1.403, 12.804], [3.602, 1.123, 5.647], [4.443, 3.253, 11.661], [8.343, 5.433, 6.334], [1.749, 6.509, 7.835], [2.18, 4.973, 15.409], [7.07, 9.497, 12.427], [5.746, 3.326, 8.555], [9.038, 0.849, 9.086], [5.118, 7.471, 9.844], [5.972, 8.356, 8.757], [3.092, 10.142, 5.144], [4.138, 3.494, 8.405], [6.217, 7.593, 17.694], [0.16, 7.4, 21.718], [0.209, 9.151, 23.673], [9.923, 0.863, 15.71], [1.575, 9.15, 22.198], [0.895, 8.763, 15.489], [6.016, -0.156, 17.712], [6.824, 2.143, 22.216], [0.049, 7.128, 19.65], [5.412, 0.398, 21.728], [8.872, 1.965, 16.967], [4.659, 5.3, 18.606], [9.416, 3.894, 23.308], [9.614, 5.26, 19.38], [8.268, 9.147, 23.738], [0.777, 3.929, 19.476], [8.163, 4.294, 14.607], [7.935, 3.893, 21.93], [5.785, 5.535, 15.99], [6.824, 5.644, 22.216], [3.01, 9.148, 23.732], [8.27, 5.647, 23.738], [1.575, 2.149, 22.195], [6.488, 9.272, 20.004], [5.281, 6.927, 19.455], [1.749, 3.839, 17.79], [7.297, 1.325, 16.031], [6.827, 9.145, 22.212], [1.156, 9.219, 19.992], [3.677, 0.258, 19.56], [5.454, 2.143, 23.689], [5.408, 3.892, 21.73], [1.574, 5.65, 22.198], [2.69, 7.4, 21.914], [1.518, 5.698, 20.113], [7.938, 7.395, 21.925], [9.414, 7.396, 23.308], [7.982, 3.98, 19.608], [6.9, 5.602, 20.082], [5.41, 7.388, 21.729], [8.268, 2.143, 23.742], [9.416, 0.396, 23.307], [5.454, 5.641, 23.689], [5.1, 0.954, 16.219], [0.158, 3.898, 21.716], [5.555, 0.711, 19.532], [0.993, 0.176, 17.871], [10.366, 3.712, 16.008], [0.211, 2.149, 23.674], [5.409, 3.943, 17.403], [6.91, 2.225, 20.108], [4.157, 3.897, 23.31], [5.453, 9.145, 23.679], [2.707, 9.533, 18.524], [3.689, 7.911, 18.951], [2.692, 0.397, 21.912], [9.639, 2.686, 18.895], [4.157, 7.396, 23.31], [3.32, -0.106, 16.719], [5.586, -0.085, 14.615], [0.025, 0.563, 19.558], [2.688, 3.902, 21.914], [0.21, 5.647, 23.674], [7.637, 9.154, 18.288], [0.163, 0.403, 21.716], [4.158, 0.396, 23.309], [10.083, 6.509, 15.374], [1.301, 2.047, 20.092], [7.941, 0.395, 21.922], [1.45, 0.36, 15.822], [3.011, 2.148, 23.725], [3.011, 5.65, 23.729], [5.233, 8.555, 13.228], [6.129, 4.408, 14.216], [3.175, 1.1, 12.167], [0.414, 4.323, 11.84], [4.97, 2.143, 18.088], [0.271, 5.12, 13.387], [7.387, 3.698, 17.721], [1.996, 6.955, 14.579], [6.8, 4.168, 11.98], [8.717, 8.795, 16.519], [2.365, 10.206, 14.117], [1.96, 3.559, 11.682], [4.134, 7.541, 15.102], [2.033, 2.26, 15.677], [8.955, 8.221, 19.367], [1.884, 7.276, 12.464], [10.208, 7.926, 16.441], [5.126, 2.971, 15.582], [9.738, 4.876, 14.814], [5.667, 7.284, 15.998], [0.696, 7.455, 17.784], [7.792, 10.099, 14.711]]}, "notes_on_the_results": {"known_limit": "Where our DFT code holds a lanthanide's 4f shell in the core, it uses pslibrary's PAW files with an added f projector. That projector was set by agreement with VASP, so a repeat in VASP isn't wholly independent. "}, "run_times": ["melt and quench of 2 cells with the learned potential PET-MAD, 64 runs (166 atoms): 1,964 to 5,375 s each on 4 vCPUs (AMD EPYC, Intel Xeon).", "r²SCAN relaxation in our DFT code, 128 runs (166 atoms): 105 to 1,311 s each on 16 vCPUs (AMD EPYC, Intel Xeon).", "HSE06 single point in our DFT code, 4 runs (166 atoms): 472 to 553 s each on 16 vCPUs (AMD EPYC)."]}